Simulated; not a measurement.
{"formula": "Zn5Te4S", "space_group": "Imm2", "property": "point defect", "of": {"defect": "S on Zn's site", "site": ["Zn", "2a", 0, 0, 0]}, "method": {"name": "r²SCAN+rVV10 supercell at one k-point, searched from several starting structures in PBEsol, corrected for its size, and set against HSE06's band edges", "program": "VASP 6.6.1, with our DFT code for the band edges and the permittivity, and pydefect 0.10.1 for the correction"}, "notes": ["Charges from +4 to −2 were calculated, in a supercell of 50 atoms whose images lie 10.3 Å apart. There, at one mean-value k-point, away from Γ, VASP relaxed 27 defect structures with PBEsol, and then, with r²SCAN+rVV10, the best at each charge that the defect held. A relaxation stops, often at its first step in the second functional, once it is predicted to gain under 4 meV more in the first or 8 meV in the second, and that gain is counted. One that runs out of steps may have up to 50 meV left. The size correction (after Kumagai and Oba) uses a static permittivity of 10.1 to 10.5 by axis. Of three sites it is on the one that is lowest at a charge of +4, by 0.10 and 0.22 eV in PBEsol. Its other charges were started only there, and on another site its levels may differ.", "The remaining notes are on the crystal's structure and ground state.", "The gap in r²SCAN+rVV10 is typically 20 to 30% too narrow, by our tests.", "With spin–orbit coupling a gap in r²SCAN+rVV10 is usually too narrow, so it needn't be nearer the real one than the gap without."], "caution": "Some of these results are doubtful; see the notes after them.", "structure": {"cell": {"a": 4.204, "b": 21.059, "c": 5.909}, "sites": [["Zn", "2a", 0, 0, 0], ["Zn", "4d", 0, 0.2007, 0.0522], ["Zn", "4d", 0, 0.4113, 0.0535], ["Te", "4d", 0, 0.0953, 0.2894], ["Te", "4d", 0, 0.3048, 0.2916], ["S", "2b", 0, 0.5, 0.2928]], "relaxed_in": "r²SCAN+rVV10", "starting_structure": "a calculated one, made by putting other elements into a structure from the Materials Project or the Crystallography Open Database and relaxing it with the learned potential PET-OMat"}, "values": {"host_band_gap_eV": 1.97, "stable_charges": [0, -1, -2], "further_charges_may_be_stable": true, "transition_levels": [{"charges": "0/-1", "above_valence_band_eV": 1.09, "below_conduction_band_eV": 0.87}, {"charges": "-1/-2", "above_valence_band_eV": 1.16, "below_conduction_band_eV": 0.81}], "formation_energy_with_fermi_level_at_valence_band_top_eV": {"0": 2.36, "-1": 3.46, "-2": 4.62}, "formation_energy_with_fermi_level_in_mid_gap_eV": 2.36, "growth_for_these_energies": {"favours_the_defect": "most", "chemical_potentials_from_elements_at_0_K_eV": {"S": -0.88, "Zn": -1.07}, "in_equilibrium_with": ["the phases into which the crystal would decompose, in its place", "elemental Te", "solid ZnS from the Materials Project", "solid ZnTe from the Materials Project"]}, "opposite_growth": {"chemical_potentials_from_elements_at_0_K_eV": {"S": -1.95, "Zn": 0.0}, "in_equilibrium_with": ["the phases into which the crystal would decompose, in its place", "elemental Zn", "solid ZnS from the Materials Project"], "adds_to_formation_energy_eV": 2.14}, "unpaired_electrons": {"0": 0, "-1": 1, "-2": 0}, "capture_of_a_carrier": {"charge_before": -1, "captures": "hole", "zero_phonon_line_eV": 1.1, "relaxation_energy_eV": 0.81, "mean_phonon_energy_meV": 18, "huang_rhys_factor": 45.6, "classical_barrier_to_nonradiative_capture_eV": 0.02, "emission_peak_if_radiative_eV": null, "emission_width_at_300_K_eV": null}}, "ground_state": {"method": "r²SCAN+rVV10", "program": "our DFT code", "energy_above_hull_meV_per_atom": 30, "magnetic_order": "none"}, "notes_on_the_results": {"notes": ["Aligned by the mean electrostatic potential, HSE06's valence-band top lies 0.25 eV below r²SCAN+rVV10's, and its conduction-band bottom 0.25 eV above r²SCAN+rVV10's, whose gap is 1.46 eV with the supercell's settings. These values leave out spin–orbit coupling, which narrows the ground state's gap by 0.16 eV. Unless it is said below, a deep level stays put while those edges move, so its depth changes by that edge's shift.", "At a charge of 0, it has 2 Te at 2.51 Å and 1 S at 2.71 Å, where Zn had 2 S at 2.43 Å and 2 Te at 2.64 Å (of which 1 S is now 3.56 Å away), and lies 0.9 Å off the site. At a charge of −1, with one unpaired electron and 80% of the atoms' spin on one S and one Te, it has 2 Te at 2.50 to 2.99 Å and 1 S at 2.51 Å, where Zn had 2 S at 2.43 Å and 2 Te at 2.64 Å (of which 1 S is now 3.63 Å away), and lies 1.2 Å off the site. At a charge of −2, it has 1 Zn at 2.31 Å and 1 Te at 2.35 Å, where Zn had 2 S at 2.43 Å and 2 Te at 2.64 Å (of which 1 Te is now 3.66 Å away and 2 S are now 3.25 to 3.44 Å away), and lies 1.7 Å off the site, and one Te atom has moved 0.9 Å away from the defect's site.", "These energies put the crystal 30 meV per atom above its competing phases of other formulas, which is within the functional's error, so it is taken as level with them, which narrows the chemical potentials' range or fixes them.", "At a charge of −1 the defect can capture a hole from the valence-band top, which frees 1.10 eV. The atoms then move, by 6.5 amu^½ Å in mass-weighted distance, and give 0.81 eV to phonons, so the emission peaks at 0.28 eV. Of that relaxation, 0.06 eV is the correction for the cell's size, mostly for the ions' polarisation beyond it. The motion and its forces are only those within the cell. By the forces that set off that motion, the phonons' mean energy is 18 meV, and so the Huang–Rhys factor is 46. That makes the band 0.28 eV wide at half its height in the cold, and 0.49 eV at 300 K. The two states' parabolas cross 0.02 eV up, which is the classical barrier to capture without light. Any error in HSE06's gap passes into these energies. Stiff modes rule the phonons' mean energy, so the Huang–Rhys factor is a lower bound. By these energies so much of what the capture frees goes to phonons that it would hardly give light, so its peak and width are only for information. In our tests in GaN, this method's emission peaks were 0.15 to 0.9 eV too low.", "By a count of its electrons it could be a donor, but no run at a positive charge gave a state that is counted. r²SCAN's valence band lies above HSE06's, and may cover a donor level. So any level near that band may be wrong, and a positive charge may be stable.", "The charge −1 is stable by only 0.03 eV, which is within this method's error, so it may not be stable at all. Only the nearest neighbours are listed, so longer bonds may be left out."], "on_the_method": {"known_error": "This sort of defect wasn't checked systematically, but donors' levels deeper than 0.1 eV were 0.4 eV from measured ones on average, and anion vacancies' 0.6 eV; formation energies were 0.5 eV off for Schottky and Frenkel pairs, nearly all in halides, and a like calculation of neutral oxygen vacancies was 0.8 eV off."}}, "run_times": {"this_property": ["Our DFT code, r²SCAN single point, 2 runs (10 atoms): 11 s (40 k-points) and 23 s (200 k-points) on 4 vCPUs (AMD EPYC).", "Our DFT code, r²SCAN single point with band energies, 3 runs (10 atoms): from 10 s (40 k-points, bands at 8 k-points) to 23 s (40 k-points, bands at 60 k-points) on 4 vCPUs, summing to 46 s.", "Our DFT code, HSE06 single point with band energies (10 atoms, 48 k-points, bands at 1 k-point): 91 s on 16 vCPUs (AMD EPYC).", "Our DFT code, r²SCAN DFPT Γ-point phonons, permittivity and Born charges with their ground state (10 atoms, 64 k-points, 432-point k-mesh for the density and further k-points of its own for the field's response): 7.2 min on 4 vCPUs (Intel Xeon Platinum 8488C).", "pydefect, finite-size charge corrections, 24 runs: 2 to 5 s each on 4 vCPUs, summing to 54 s.", "Its runs, timed or not, include those on the perfect crystal, and any on an element, but not those behind its hull of competing phases."]}}